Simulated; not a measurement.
{"formula": "BaLaAlO4", "space_group": "P2_12_12_1", "property": "shifts of the vibrations at Γ with pressure", "method": {"name": "harmonic modes at Γ, from force constants by perturbation theory in r²SCAN, in cells with 2% less and more volume, with the shape and atoms relaxed", "program": "The DFT code, with our own scripts for the modes and their slopes", "known_error": "In our tests on 14 insulators without moments, half of 62 measured slopes, all under 10 cm⁻¹ per GPa, were met within 0.4, and nine in ten within 1.1."}, "notes": ["A Grüneisen parameter is −d ln ν/d ln V, and a slope is that times the frequency over the bulk modulus, both at zero pressure and 0 K.", "In our tests, two codes' Grüneisen parameters differed by up to 0.15 for lines above 170 cm⁻¹, and mostly by up to 0.4 for those from 90 to 150, and none under 90 was compared. For a line near 90 cm⁻¹ that pressure softens fast, they were −5.9 and −4.4.", "Polar modes are taken at their transverse frequencies.", "The remaining notes are on the crystal's structure and ground state.", "The gap in r²SCAN is typically 20 to 30% too narrow, by our tests."], "values": {"highest_mode_slope_cm-1_per_GPa": 6.4, "highest_mode_gruneisen_parameter": 0.91, "least_gruneisen_parameter_of_modes_from_50_cm-1": 0.34, "modes": [{"frequency_cm-1": 67, "symmetry": "A", "allowed_in": "Raman", "gruneisen_parameter": 2.0, "slope_cm-1_per_GPa": 1.2, "kinetic_energy_and_motion": "Ba 69%, O 19%"}, {"frequency_cm-1": 78, "symmetry": "B1", "allowed_in": "Raman and infrared", "gruneisen_parameter": 2.5, "slope_cm-1_per_GPa": 1.7, "kinetic_energy_and_motion": "Ba 57%, La 37%"}, {"frequency_cm-1": 79, "symmetry": "A", "allowed_in": "Raman", "gruneisen_parameter": 3.6, "slope_cm-1_per_GPa": 2.5, "kinetic_energy_and_motion": "La 47%, Ba 40%"}, {"frequency_cm-1": 81, "symmetry": "B3", "allowed_in": "Raman and infrared", "gruneisen_parameter": 2.0, "slope_cm-1_per_GPa": 1.4, "kinetic_energy_and_motion": "Ba 83%"}, {"frequency_cm-1": 82, "symmetry": "B1", "allowed_in": "Raman and infrared", "gruneisen_parameter": 1.9, "slope_cm-1_per_GPa": 1.3, "kinetic_energy_and_motion": "Ba 85%"}, {"frequency_cm-1": 85, "symmetry": "B2", "allowed_in": "Raman and infrared", "gruneisen_parameter": 2.9, "slope_cm-1_per_GPa": 2.2, "kinetic_energy_and_motion": "Ba 74%, La 19%"}, {"frequency_cm-1": 86, "symmetry": "A", "allowed_in": "Raman", "gruneisen_parameter": 2.0, "slope_cm-1_per_GPa": 1.5, "kinetic_energy_and_motion": "Ba 88%"}, {"frequency_cm-1": 93, "symmetry": "B2", "allowed_in": "Raman and infrared", "gruneisen_parameter": 2.4, "slope_cm-1_per_GPa": 2.0, "kinetic_energy_and_motion": "Ba 66%, La 19%"}, {"frequency_cm-1": 95, "symmetry": "B3", "allowed_in": "Raman and infrared", "gruneisen_parameter": 1.9, "slope_cm-1_per_GPa": 1.6, "kinetic_energy_and_motion": "Ba 85%"}, {"frequency_cm-1": 102, "symmetry": "A", "allowed_in": "Raman", "gruneisen_parameter": 2.2, "slope_cm-1_per_GPa": 2.0, "kinetic_energy_and_motion": "Ba 53%, La 43%"}, {"frequency_cm-1": 107, "symmetry": "A", "allowed_in": "Raman", "gruneisen_parameter": 2.4, "slope_cm-1_per_GPa": 2.3, "kinetic_energy_and_motion": "La 86%"}, {"frequency_cm-1": 110, "symmetry": "B1", "allowed_in": "Raman and infrared", "gruneisen_parameter": 1.5, "slope_cm-1_per_GPa": 1.4, "kinetic_energy_and_motion": "Ba 40%, La 29%, O 23%"}, {"frequency_cm-1": 111, "symmetry": "B3", "allowed_in": "Raman and infrared", "gruneisen_parameter": 2.8, "slope_cm-1_per_GPa": 2.7, "kinetic_energy_and_motion": "Ba 59%, La 19%, O 18%"}, {"frequency_cm-1": 111, "symmetry": "B2", "allowed_in": "Raman and infrared", "gruneisen_parameter": 2.7, "slope_cm-1_per_GPa": 2.7, "kinetic_energy_and_motion": "La 55%, Ba 34%"}, {"frequency_cm-1": 118, "symmetry": "B2", "allowed_in": "Raman and infrared", "gruneisen_parameter": 2.1, "slope_cm-1_per_GPa": 2.2, "kinetic_energy_and_motion": "La 50%, O 27%, Ba 21%"}, {"frequency_cm-1": 121, "symmetry": "B1", "allowed_in": "Raman and infrared", "gruneisen_parameter": 1.6, "slope_cm-1_per_GPa": 1.8, "kinetic_energy_and_motion": "Ba 56%, La 26%"}, {"frequency_cm-1": 123, "symmetry": "B2", "allowed_in": "Raman and infrared", "gruneisen_parameter": 2.0, "slope_cm-1_per_GPa": 2.2, "kinetic_energy_and_motion": "O 50%, Ba 28%, La 21%"}, {"frequency_cm-1": 129, "symmetry": "A", "allowed_in": "Raman", "gruneisen_parameter": 3.7, "slope_cm-1_per_GPa": 4.2, "kinetic_energy_and_motion": "O 61%, La 34%; stretches La–O"}, {"frequency_cm-1": 132, "symmetry": "A", "allowed_in": "Raman", "gruneisen_parameter": 0.8, "slope_cm-1_per_GPa": 1.0, "kinetic_energy_and_motion": "La 51%, O 30%"}, {"frequency_cm-1": 133, "symmetry": "B2", "allowed_in": "Raman and infrared", "gruneisen_parameter": 1.8, "slope_cm-1_per_GPa": 2.1, "kinetic_energy_and_motion": "La 79%"}, {"frequency_cm-1": 133, "symmetry": "B3", "allowed_in": "Raman and infrared", "gruneisen_parameter": 2.9, "slope_cm-1_per_GPa": 3.4, "kinetic_energy_and_motion": "La 62%, O 33%; stretches La–O"}, {"frequency_cm-1": 154, "symmetry": "B3", "allowed_in": "Raman and infrared", "gruneisen_parameter": 2.8, "slope_cm-1_per_GPa": 3.9, "kinetic_energy_and_motion": "O 48%, La 41%"}, {"frequency_cm-1": 156, "symmetry": "B3", "allowed_in": "Raman and infrared", "gruneisen_parameter": 1.0, "slope_cm-1_per_GPa": 1.4, "kinetic_energy_and_motion": "O 83%; turns AlO₄ groups"}, {"frequency_cm-1": 156, "symmetry": "B1", "allowed_in": "Raman and infrared", "gruneisen_parameter": 3.3, "slope_cm-1_per_GPa": 4.6, "kinetic_energy_and_motion": "O 74%, La 17%; stretches La–O"}, {"frequency_cm-1": 160, "symmetry": "A", "allowed_in": "Raman", "gruneisen_parameter": 1.8, "slope_cm-1_per_GPa": 2.6, "kinetic_energy_and_motion": "O 74%"}, {"frequency_cm-1": 163, "symmetry": "B2", "allowed_in": "Raman and infrared", "gruneisen_parameter": 2.6, "slope_cm-1_per_GPa": 3.7, "kinetic_energy_and_motion": "O 71%, Ba 16%"}, {"frequency_cm-1": 170, "symmetry": "B1", "allowed_in": "Raman and infrared", "gruneisen_parameter": 2.97, "slope_cm-1_per_GPa": 4.5, "kinetic_energy_and_motion": "O 50%, La 47%; stretches La–O"}, {"frequency_cm-1": 176, "symmetry": "B3", "allowed_in": "Raman and infrared", "gruneisen_parameter": 2.13, "slope_cm-1_per_GPa": 3.3, "kinetic_energy_and_motion": "O 73%; turns AlO₄ groups"}, {"frequency_cm-1": 178, "symmetry": "A", "allowed_in": "Raman", "gruneisen_parameter": 2.12, "slope_cm-1_per_GPa": 3.3, "kinetic_energy_and_motion": "O 76%; stretches La–O"}, {"frequency_cm-1": 181, "symmetry": "B2", "allowed_in": "Raman and infrared", "gruneisen_parameter": 2.68, "slope_cm-1_per_GPa": 4.3, "kinetic_energy_and_motion": "O 70%; shifts AlO₄ groups"}, {"frequency_cm-1": 189, "symmetry": "B1", "allowed_in": "Raman and infrared", "gruneisen_parameter": 1.91, "slope_cm-1_per_GPa": 3.2, "kinetic_energy_and_motion": "O 61%, La 28%"}, {"frequency_cm-1": 193, "symmetry": "B1", "allowed_in": "Raman and infrared", "gruneisen_parameter": 2.32, "slope_cm-1_per_GPa": 4.0, "kinetic_energy_and_motion": "O 73%, La 20%; stretches La–O"}, {"frequency_cm-1": 199, "symmetry": "B3", "allowed_in": "Raman and infrared", "gruneisen_parameter": 1.56, "slope_cm-1_per_GPa": 2.7, "kinetic_energy_and_motion": "La 46%, O 45%"}, {"frequency_cm-1": 204, "symmetry": "B1", "allowed_in": "Raman and infrared", "gruneisen_parameter": 1.34, "slope_cm-1_per_GPa": 2.4, "kinetic_energy_and_motion": "O 64%, La 25%"}, {"frequency_cm-1": 211, "symmetry": "A", "allowed_in": "Raman", "gruneisen_parameter": 1.69, "slope_cm-1_per_GPa": 3.2, "kinetic_energy_and_motion": "O 83%; shifts AlO₄ groups"}, {"frequency_cm-1": 215, "symmetry": "B3", "allowed_in": "Raman and infrared", "gruneisen_parameter": 1.59, "slope_cm-1_per_GPa": 3.0, "kinetic_energy_and_motion": "O 63%, La 33%; stretches La–O"}, {"frequency_cm-1": 224, "symmetry": "A", "allowed_in": "Raman", "gruneisen_parameter": 2.31, "slope_cm-1_per_GPa": 4.6, "kinetic_energy_and_motion": "O 73%, Al 20%; shifts AlO₄ groups"}, {"frequency_cm-1": 227, "symmetry": "B1", "allowed_in": "Raman and infrared", "gruneisen_parameter": 1.55, "slope_cm-1_per_GPa": 3.1, "kinetic_energy_and_motion": "O 64%, La 21%"}, {"frequency_cm-1": 229, "symmetry": "B2", "allowed_in": "Raman and infrared", "gruneisen_parameter": 1.49, "slope_cm-1_per_GPa": 3.0, "kinetic_energy_and_motion": "O 87%; turns AlO₄ groups"}, {"frequency_cm-1": 247, "symmetry": "B3", "allowed_in": "Raman and infrared", "gruneisen_parameter": 1.29, "slope_cm-1_per_GPa": 2.8, "kinetic_energy_and_motion": "O 72%, Al 21%; shifts AlO₄ groups"}, {"frequency_cm-1": 251, "symmetry": "B1", "allowed_in": "Raman and infrared", "gruneisen_parameter": 1.3, "slope_cm-1_per_GPa": 2.9, "kinetic_energy_and_motion": "O 83%"}, {"frequency_cm-1": 252, "symmetry": "A", "allowed_in": "Raman", "gruneisen_parameter": 1.21, "slope_cm-1_per_GPa": 2.7, "kinetic_energy_and_motion": "O 88%; turns AlO₄ groups"}, {"frequency_cm-1": 263, "symmetry": "B2", "allowed_in": "Raman and infrared", "gruneisen_parameter": 1.56, "slope_cm-1_per_GPa": 3.6, "kinetic_energy_and_motion": "O 87%; turns AlO₄ groups"}, {"frequency_cm-1": 266, "symmetry": "B3", "allowed_in": "Raman and infrared", "gruneisen_parameter": 1.1, "slope_cm-1_per_GPa": 2.6, "kinetic_energy_and_motion": "O 65%, Al 31%; shifts AlO₄ groups"}, {"frequency_cm-1": 271, "symmetry": "B2", "allowed_in": "Raman and infrared", "gruneisen_parameter": 0.98, "slope_cm-1_per_GPa": 2.4, "kinetic_energy_and_motion": "O 72%, Al 26%; shifts AlO₄ groups"}, {"frequency_cm-1": 273, "symmetry": "A", "allowed_in": "Raman", "gruneisen_parameter": 1.34, "slope_cm-1_per_GPa": 3.3, "kinetic_energy_and_motion": "O 95%; bends AlO₄ groups"}, {"frequency_cm-1": 289, "symmetry": "B3", "allowed_in": "Raman and infrared", "gruneisen_parameter": 1.32, "slope_cm-1_per_GPa": 3.4, "kinetic_energy_and_motion": "O 87%; bends AlO₄ groups"}, {"frequency_cm-1": 317, "symmetry": "A", "allowed_in": "Raman", "gruneisen_parameter": 0.8, "slope_cm-1_per_GPa": 2.2, "kinetic_energy_and_motion": "O 97%; bends AlO₄ groups"}, {"frequency_cm-1": 317, "symmetry": "B2", "allowed_in": "Raman and infrared", "gruneisen_parameter": 0.8, "slope_cm-1_per_GPa": 2.2, "kinetic_energy_and_motion": "O 89%; bends AlO₄ groups"}, {"frequency_cm-1": 322, "symmetry": "B1", "allowed_in": "Raman and infrared", "gruneisen_parameter": 0.71, "slope_cm-1_per_GPa": 2.0, "kinetic_energy_and_motion": "O 92%; bends AlO₄ groups"}, {"frequency_cm-1": 363, "symmetry": "B3", "allowed_in": "Raman and infrared", "gruneisen_parameter": 0.73, "slope_cm-1_per_GPa": 2.4, "kinetic_energy_and_motion": "O 93%; bends AlO₄ groups"}, {"frequency_cm-1": 370, "symmetry": "B1", "allowed_in": "Raman and infrared", "gruneisen_parameter": 0.73, "slope_cm-1_per_GPa": 2.4, "kinetic_energy_and_motion": "O 87%; bends AlO₄ groups"}, {"frequency_cm-1": 374, "symmetry": "B2", "allowed_in": "Raman and infrared", "gruneisen_parameter": 0.68, "slope_cm-1_per_GPa": 2.3, "kinetic_energy_and_motion": "O 85%; bends AlO₄ groups"}, {"frequency_cm-1": 389, "symmetry": "A", "allowed_in": "Raman", "gruneisen_parameter": 0.4, "slope_cm-1_per_GPa": 1.4, "kinetic_energy_and_motion": "O 67%, Al 31%; bends AlO₄ groups"}, {"frequency_cm-1": 400, "symmetry": "B2", "allowed_in": "Raman and infrared", "gruneisen_parameter": 0.34, "slope_cm-1_per_GPa": 1.2, "kinetic_energy_and_motion": "O 65%, Al 35%; bends AlO₄ groups"}, {"frequency_cm-1": 404, "symmetry": "B3", "allowed_in": "Raman and infrared", "gruneisen_parameter": 0.43, "slope_cm-1_per_GPa": 1.6, "kinetic_energy_and_motion": "O 66%, Al 32%; bends AlO₄ groups"}, {"frequency_cm-1": 420, "symmetry": "B1", "allowed_in": "Raman and infrared", "gruneisen_parameter": 0.41, "slope_cm-1_per_GPa": 1.5, "kinetic_energy_and_motion": "O 75%, Al 23%; bends AlO₄ groups"}, {"frequency_cm-1": 427, "symmetry": "A", "allowed_in": "Raman", "gruneisen_parameter": 0.39, "slope_cm-1_per_GPa": 1.5, "kinetic_energy_and_motion": "O 69%, Al 31%; bends AlO₄ groups"}, {"frequency_cm-1": 434, "symmetry": "B1", "allowed_in": "Raman and infrared", "gruneisen_parameter": 0.41, "slope_cm-1_per_GPa": 1.6, "kinetic_energy_and_motion": "O 61%, Al 37%; bends AlO₄ groups"}, {"frequency_cm-1": 442, "symmetry": "B3", "allowed_in": "Raman and infrared", "gruneisen_parameter": 0.52, "slope_cm-1_per_GPa": 2.0, "kinetic_energy_and_motion": "O 75%, Al 22%; bends AlO₄ groups"}, {"frequency_cm-1": 448, "symmetry": "B2", "allowed_in": "Raman and infrared", "gruneisen_parameter": 0.59, "slope_cm-1_per_GPa": 2.4, "kinetic_energy_and_motion": "O 81%, Al 19%; bends AlO₄ groups"}, {"frequency_cm-1": 458, "symmetry": "A", "allowed_in": "Raman", "gruneisen_parameter": 0.56, "slope_cm-1_per_GPa": 2.3, "kinetic_energy_and_motion": "O 70%, Al 27%; bends AlO₄ groups"}, {"frequency_cm-1": 464, "symmetry": "B2", "allowed_in": "Raman and infrared", "gruneisen_parameter": 0.47, "slope_cm-1_per_GPa": 1.9, "kinetic_energy_and_motion": "O 78%, Al 21%; bends AlO₄ groups"}, {"frequency_cm-1": 467, "symmetry": "B3", "allowed_in": "Raman and infrared", "gruneisen_parameter": 0.64, "slope_cm-1_per_GPa": 2.6, "kinetic_energy_and_motion": "O 77%, Al 20%; bends AlO₄ groups"}, {"frequency_cm-1": 483, "symmetry": "B1", "allowed_in": "Raman and infrared", "gruneisen_parameter": 0.59, "slope_cm-1_per_GPa": 2.5, "kinetic_energy_and_motion": "O 72%, Al 26%; bends AlO₄ groups"}, {"frequency_cm-1": 677, "symmetry": "B3", "allowed_in": "Raman and infrared", "gruneisen_parameter": 1.0, "slope_cm-1_per_GPa": 6.0, "kinetic_energy_and_motion": "O 74%, Al 26%; stretches Al–O"}, {"frequency_cm-1": 682, "symmetry": "B1", "allowed_in": "Raman and infrared", "gruneisen_parameter": 1.09, "slope_cm-1_per_GPa": 6.6, "kinetic_energy_and_motion": "O 62%, Al 38%; stretches Al–O antisymmetrically"}, {"frequency_cm-1": 684, "symmetry": "B2", "allowed_in": "Raman and infrared", "gruneisen_parameter": 1.05, "slope_cm-1_per_GPa": 6.4, "kinetic_energy_and_motion": "O 66%, Al 33%; stretches Al–O antisymmetrically"}, {"frequency_cm-1": 684, "symmetry": "A", "allowed_in": "Raman", "gruneisen_parameter": 1.02, "slope_cm-1_per_GPa": 6.2, "kinetic_energy_and_motion": "O 68%, Al 32%; stretches Al–O antisymmetrically"}, {"frequency_cm-1": 694, "symmetry": "B2", "allowed_in": "Raman and infrared", "gruneisen_parameter": 0.93, "slope_cm-1_per_GPa": 5.7, "kinetic_energy_and_motion": "O 88%; stretches Al–O"}, {"frequency_cm-1": 697, "symmetry": "A", "allowed_in": "Raman", "gruneisen_parameter": 0.98, "slope_cm-1_per_GPa": 6.0, "kinetic_energy_and_motion": "O 59%, Al 41%; stretches Al–O antisymmetrically"}, {"frequency_cm-1": 701, "symmetry": "B1", "allowed_in": "Raman and infrared", "gruneisen_parameter": 0.95, "slope_cm-1_per_GPa": 5.9, "kinetic_energy_and_motion": "O 84%, Al 16%; stretches Al–O"}, {"frequency_cm-1": 716, "symmetry": "B3", "allowed_in": "Raman and infrared", "gruneisen_parameter": 0.96, "slope_cm-1_per_GPa": 6.1, "kinetic_energy_and_motion": "O 59%, Al 41%; stretches Al–O antisymmetrically"}, {"frequency_cm-1": 720, "symmetry": "A", "allowed_in": "Raman", "gruneisen_parameter": 0.82, "slope_cm-1_per_GPa": 5.2, "kinetic_energy_and_motion": "O 86%; stretches Al–O"}, {"frequency_cm-1": 728, "symmetry": "B1", "allowed_in": "Raman and infrared", "gruneisen_parameter": 0.97, "slope_cm-1_per_GPa": 6.2, "kinetic_energy_and_motion": "O 70%, Al 30%; stretches Al–O antisymmetrically"}, {"frequency_cm-1": 733, "symmetry": "B3", "allowed_in": "Raman and infrared", "gruneisen_parameter": 0.82, "slope_cm-1_per_GPa": 5.3, "kinetic_energy_and_motion": "O 78%, Al 22%; stretches Al–O"}, {"frequency_cm-1": 752, "symmetry": "B2", "allowed_in": "Raman and infrared", "gruneisen_parameter": 0.86, "slope_cm-1_per_GPa": 5.8, "kinetic_energy_and_motion": "O 63%, Al 37%; stretches Al–O antisymmetrically"}, {"frequency_cm-1": 753, "symmetry": "A", "allowed_in": "Raman", "gruneisen_parameter": 1.03, "slope_cm-1_per_GPa": 6.8, "kinetic_energy_and_motion": "O 57%, Al 43%; stretches Al–O antisymmetrically"}, {"frequency_cm-1": 761, "symmetry": "B1", "allowed_in": "Raman and infrared", "gruneisen_parameter": 0.86, "slope_cm-1_per_GPa": 5.8, "kinetic_energy_and_motion": "O 61%, Al 39%; stretches Al–O antisymmetrically"}, {"frequency_cm-1": 771, "symmetry": "B3", "allowed_in": "Raman and infrared", "gruneisen_parameter": 0.97, "slope_cm-1_per_GPa": 6.6, "kinetic_energy_and_motion": "O 60%, Al 40%; stretches Al–O antisymmetrically"}, {"frequency_cm-1": 792, "symmetry": "B2", "allowed_in": "Raman and infrared", "gruneisen_parameter": 0.91, "slope_cm-1_per_GPa": 6.4, "kinetic_energy_and_motion": "O 62%, Al 38%; stretches Al–O antisymmetrically"}], "bulk_modulus_GPa": 113, "percent_change_of_axes_for_1_percent_of_volume": {"a": 0.34, "b": 0.36, "c": 0.3}}, "structure": {"cell": {"a": 5.831, "b": 7.279, "c": 9.86}, "sites": [["Ba", "4a", 0.0126, 0.0859, 0.419], ["La", "4a", 0.0157, 0.2472, 0.8028], ["Al", "4a", 0.0174, 0.5271, 0.4161], ["O", "4a", 0.0053, 0.4154, 0.5753], ["O", "4a", 0.1177, 0.7496, 0.4492], ["O", "4a", 0.2414, 0.4359, 0.3159], ["O", "4a", 0.2409, 0.9874, 0.1726]], "relaxed_in": "r²SCAN", "starting_structure": "a calculated one from the Materials Project"}, "ground_state": {"method": "r²SCAN", "program": "dft", "energy_above_hull_meV_per_atom": 0, "magnetic_order": "none"}, "notes_on_the_results": {"notes": ["A separate calculation of its harmonic spectrum, by frozen waves, found no imaginary mode at its own wavevectors."]}, "run_times": {"this_property": ["r²SCAN relaxation in a fixed cell, 6 runs (28 atoms, 90 k-points): from 23 s (2 steps) to 47 s (4 steps) on 16 vCPUs (AMD EPYC), summing to 3.5 min.", "r²SCAN DFPT Γ-point phonons with their ground state, 3 runs (28 atoms, 24 k-points): 55 to 72 s each on 16 vCPUs (AMD EPYC), summing to 3.3 min.", "Together these used 1.8 vCPU-hours."]}}